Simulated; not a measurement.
{"formula": "ZrS", "space_group": "P4/nmm", "property": "surface energy and work function", "of": {"face": "(0 0 1)", "termination": "S, with Zr at 0.61 Å beneath it as cut"}, "method": {"name": "r²SCAN on a slab", "program": "dft", "known_error": "In our r²SCAN tests, work functions were 0.2 eV too low on average and up to 0.7 (37 faces of 16 crystals), and five elements' mean surface energies within 21% of measurement; compounds' are untested."}, "notes": ["The surface stress is rough: in our test on one face of a metal, it went from 0.8 to 1.9 N/m with the mesh and the thickness.", "The cut breaks 15.4 Zr–S (2.87 Å) bonds per nm², for the two new faces together.", "The slab is bare and stoichiometric. A learned potential (PET-OMat) chose its cut and starting positions, from which r²SCAN relaxed it. A reconstruction may have been missed, and no other thickness was tried."], "caution": "Some of these results are doubtful; see the notes after them.", "structure": {"origin_choice": 2, "cell": {"a": 3.602, "c": 5.552}, "sites": [["Zr", "2c", 0.25, 0.25, 0.1861], ["S", "2c", 0.25, 0.25, 0.7036]], "relaxed_in": "r²SCAN", "starting_structure": "a calculated one from the Materials Project", "slab": {"atoms": 12, "thickness_A": 16.7, "surface_cell": {"a": 3.6, "b": 3.6, "gamma": 90.0}}}, "values": {"surface_energy_J_per_m2": 0.35, "work_function_eV": 3.35, "tensile_surface_stress_averaged_over_directions_N_per_m": 1.6, "outer_atoms_move_out_from_slab_middle_A": {"S": 0.04}}, "ground_state": {"method": "r²SCAN", "program": "dft", "energy_above_hull_meV_per_atom": 197, "magnetic_order": "none"}, "notes_on_the_results": {"notes": ["The atoms of so soft a crystal can stay where the learned potential left them, with forces under the limit, so the outer atoms' moves are unsure.", "The remaining notes are on the crystal's structure and ground state.", "The crystal lies 197 meV per atom above another structure of this formula, one built by analogy with a form of HfS, in space group P-6m2."]}, "run_times": {"this_property": ["The learned potential PET-OMat, first guess at the structure, which DFT may not use (4 atoms): 7 s on 4 vCPUs (Intel Xeon).", "The learned potential PET-OMat, screening and relaxations of candidate slabs, 3 runs (at most 112 atoms): from 25 s (1 face) to 54 s (12 faces) on 16 vCPUs, summing to 1.9 min.", "r²SCAN relaxation in a fixed cell, 3 runs (cell with vacuum): from 8 s (12 atoms, 100 k-points, 5 steps) to 22 s (24 atoms, 56 k-points, 6 steps) on 16 vCPUs, summing to 51 s.", "r²SCAN single point, 4 runs: from 11 s (4 atoms, 2,700 k-points) to 49 s (4 atoms, 3,388 k-points) on 4 vCPUs (AMD EPYC), summing to 1.7 min.", "r²SCAN single point, 2 runs (cell with vacuum): 21 s (24 atoms, 110 k-points) and 28 s (28 atoms, 121 k-points) on 16 vCPUs (AMD EPYC).", "Together these used 64 vCPU-minutes.", "These runs were for 3 cuts of its faces together."]}}